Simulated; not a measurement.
{"formula": "TiTa3C4", "space_group": "Pm-3m", "property": "electron–phonon coupling and superconductivity", "method": {"name": "Harmonic phonons and their coupling to the electrons by linear response in r²SCAN, without spin–orbit coupling, and then the isotropic Eliashberg equations, with an assumed μ* of 0.13, the conventional value (arXiv:cond-mat/9604124), which we take at the phonons' root mean square energy", "program": "dft", "known_error": "In our tests on 39 superconductors it gave 0.3 to 5.5 times the measured transition temperature, and typically 1.3 times, on 20 its λ was typically 1.5 times the value inferred from experiment, and a few metals that hardly superconduct, or don't, got transitions of up to 12 K."}, "notes": ["The mesh of phonons stands for a supercell 13 Å wide. The electrons' smearing of 0.4 eV, with which the phonons were calculated, can hide a weak charge-density wave. For the sums over the Fermi surface, the phonons and their coupling were interpolated onto a much denser mesh.", "Spin–orbit coupling is left out, which may matter with Ta.", "Our own script gets the gap at 0 K, which is Δ and not 2Δ, from the isotropic transition by Mitrović's fit, the coherence length from that gap, and the penetration depth from λ and the plasma energy, as means over directions for a crystal without defects."], "structure": {"cell": {"a": 4.433}, "sites": [["Ti", "1a", 0, 0, 0], ["Ta", "3c", 0, 0.5, 0.5], ["C", "1b", 0.5, 0.5, 0.5], ["C", "3d", 0.5, 0, 0]], "relaxed_in": "r²SCAN", "starting_structure": "a calculated one from the Alexandria database"}, "values": {"electron_phonon_coupling_lambda": 0.64, "lambda_by_the_element_that_moves": {"Ti": 0.1, "Ta": 0.38, "C": 0.17}, "three_lowest_branches_share_of_lambda_percent": 28, "most_strongly_coupled_share_of_the_zone_that_gives_half_of_lambda_percent": 35, "superconducting_temperature_K": 5.2, "superconducting_temperature_at_other_mu_star_K": {"0.10": 7.4, "0.16": 3.5}, "superconducting_temperature_anisotropic_K": 5.6, "superconducting_temperature_by_mcmillans_formula_K": 6.2, "superconducting_temperature_by_allen_and_dynes_formula_K": 6.4, "superconducting_gap_meV": 0.8, "gap_spread_percent": 37, "london_penetration_depth_nm": 35, "coherence_length_nm": 140, "sommerfeld_coefficient_with_phonon_enhancement_mJ_per_K2_per_mol_of_formula_units": 9.1, "states_of_both_spins_at_fermi_level_per_eV_per_atom": 0.29, "plasma_energy_eV": 7.3, "root_mean_square_fermi_speed_1e6_m_per_s": 0.87, "coupling_weighted_logarithmic_mean_phonon_energy_meV": 26, "coupling_weighted_root_mean_square_phonon_energy_meV": 42, "lambda_times_mean_square_phonon_energy_meV2": 1100, "phonon_energy_below_which_half_of_lambda_lies_meV": 19, "highest_phonon_energy_meV": 90}, "ground_state": {"method": "r²SCAN", "program": "dft", "energy_above_hull_meV_per_atom": 1, "magnetic_order": "none"}, "notes_on_the_results": {"notes": ["The anisotropic transition temperature is from equations that let the gap vary over the Fermi surface, and follow the density of states away from the Fermi level. At a quarter of that temperature, the middle 90% of the states at the Fermi level have gaps of 0.68 to 0.99 meV, a spread of 37% of their mean.", "With an eighth of the points on the mesh for the Fermi surface, λ comes out 2% higher, and the transition 0.4 K higher. The density of states on the mesh for the Fermi surface is 6% below the converged one, so λ is probably about as much too low. The figure that is given for the states at the Fermi level is the converged one, and not the mesh's. The phonons' own mesh wasn't refined. The phonons were calculated directly at none of the wavevectors that would double the primitive cell, so an instability there could be missed."]}, "run_times": {"this_property": ["r²SCAN single point, 2 runs (8 atoms): 4 s (5×5×5 k-mesh) and 7 s (11×11×11 k-mesh) on 4 vCPUs (AMD EPYC).", "r²SCAN relaxation (8 atoms, 500 k-points, 2 steps): 5 s on 4 vCPUs (AMD EPYC).", "r²SCAN DFPT electron–phonon coupling with its ground state, Boltzmann resistivity and Eliashberg equations (8 atoms, 9×9×9 k-mesh, 3×3×3 q-mesh, 18×18×18 fine k- and q-mesh): 42 min on 60 vCPUs (Intel Xeon).", "Together these used 42 vCPU-hours."]}}